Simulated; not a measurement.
{"formula": "K3Y2PaS6", "space_group": "C2/m", "property": "altermagnetism and spin splitting", "method": {"name": "r²SCAN+rVV10", "program": "dft", "known_error": "Its classing of a given order agreed with a second analysis for all 137 antiferromagnets in our tests, so it is as sure as the calculated order and structure."}, "notes": ["These values belong to the calculated collinear order, which may well not be the real one, and another order would have others.", "The values leave out spin–orbit coupling.", "The remaining notes are on the crystal's structure and ground state.", "Few compounds of Pa have been made, so a missing competing phase is likelier than usual.", "A partly filled 5f shell has several states in r²SCAN, and a calculation can end in one that is up to 0.1 eV per atom above the lowest, with another gap and another ranking of the magnetic orders.", "The moments on protactinium are the spins alone, without the orbital moment, which opposes the spin and is usually as large or larger. The real moments on protactinium, and their order, may be quite different, or they may vanish.", "r²SCAN puts the filled 5f levels of protactinium too high and the empty ones too low, which can close a gap.", "r²SCAN+rVV10 can give a metal moments that are too large, or that the real one lacks, and can choose the wrong order."], "values": {"is_altermagnet": false, "largest_spin_moment_within_a_sphere_μB": 1.07}, "structure": {"cell": {"a": 6.978, "b": 12.084, "c": 7.649, "beta": 107.7}, "sites": [["K", "2a", 0, 0, 0], ["K", "4g", 0, 0.3326, 0], ["Y", "4h", 0, 0.1667, 0.5], ["Pa", "2d", 0, 0.5, 0.5], ["S", "4i", 0.2357, 0, 0.7076], ["S", "8j", 0.236, 0.3333, 0.7074]], "relaxed_in": "r²SCAN+rVV10", "starting_structure": "a calculated one from the Alexandria database"}, "ground_state": {"method": "r²SCAN+rVV10", "program": "dft", "energy_above_hull_meV_per_atom": 43, "magnetic_order": "antiferromagnetic"}, "notes_on_the_results": {"notes": ["In the calculated order, spins are parallel out to 6.98 Å, and opposed in all of the Pa–Pa pairs at 7.65 Å and in all at 8.65 Å. The real crystal's pattern can be another.", "It isn't an altermagnet, since a translation takes one spin's atoms to the other's, which makes the two spins' bands the same at every k-point. None of the orders that were searched is one."]}}